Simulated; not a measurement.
{"formula": "Na2HfReO6", "space_group": "I4/m", "property": "Bader charges", "method": {"name": "r²SCAN, with Bader's analysis of the density", "program": "our DFT code", "known_error": "In our tests on over 100 crystals, our DFT code's and VASP's mean charges of an element differed by 0.01 e in the median, and by about 0.3 e at most, in perchlorates, where our DFT code's match a calculation with all the electrons."}, "notes": ["A Bader charge is not an oxidation state: in a salt it's usually smaller, and in an alloy it also counts how the atoms share the space.", "Our own script averages the atoms' charges, and gives any maximum of the density on a bond between two like atoms of a non-metal or metalloid to those atoms.", "Electrons between the atoms, as in an electride, count as an atom's unless the density has a maximum there.", "The values leave out spin–orbit coupling.", "The remaining notes are on the crystal's structure and ground state.", "Without a U, r²SCAN can turn an insulating oxide or halide with moments into a metal.", "r²SCAN can give a metal moments that are too large, or that the real one lacks, and can choose the wrong order."], "values": {"mean_charges_e": {"Na": 0.9, "Hf": 2.67, "Re": 2.93, "O": -1.23}, "mean_basin_volumes_Å3": {"Na": 8.4, "Hf": 9.9, "Re": 9.1, "O": 13.9}}, "structure": {"cell": {"a": 5.492, "c": 7.916}, "sites": [["Na", "4d", 0, 0.5, 0.25], ["Hf", "2a", 0, 0, 0], ["Re", "2b", 0, 0, 0.5], ["O", "4e", 0, 0, 0.2599], ["O", "8h", 0.2113, 0.3104, 0]], "relaxed_in": "r²SCAN", "starting_structure": "a calculated one from the Open Quantum Materials Database"}, "ground_state": {"method": "r²SCAN", "program": "our DFT code", "energy_above_hull_meV_per_atom": 37, "magnetic_order": "ferromagnetic"}, "notes_on_the_results": {"notes": ["The remaining notes are on the crystal's structure and ground state.", "Spin–orbit coupling takes the ground state's largest spin moment from 0.18 to 0.07 μB."]}, "run_times": {"this_property": ["Our DFT code, r²SCAN single point with Bader charges (10 atoms, 9×9×9 k-mesh, spin-polarised): 36 s on 16 vCPUs (Intel Xeon)."]}}